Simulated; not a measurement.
{"formula": "Cu2SiS3", "space_group": "Cc", "property": "spontaneous polarisation and its reversal", "method": {"name": "r²SCAN, by the Berry phase along a path from a relaxed non-polar structure, at 0 K", "program": "The DFT code, with our own scripts for that structure, the path, the branch and the barrier", "known_error": "The error of these figures isn't known, since our tests against measurement counted no such run."}, "notes": ["Of six far references that were found, DFT was given only the one that a learned potential, PET-OMat, chose after relaxing each itself. No value here is the potential's.", "The search can miss a real ferroelectric, as in our tests it did NaNO₂, which reverses by turning its groups.", "The remaining notes are on the crystal's structure and ground state.", "r²SCAN puts Cu's and Ag's filled d levels too high, so such a compound's gap is typically 0.6 to 1.1 eV too narrow, and can close."], "caution": "Some of these results are doubtful; see the notes after them.", "structure": {"cell": {"a": 6.308, "b": 11.103, "c": 6.288, "beta": 108.32}, "sites": [["Cu", "4a", 0, 0.0875, 0], ["Cu", "4a", 0, 0.2549, 0.4969], ["Si", "4a", 0.0215, 0.4152, 0.0197], ["S", "4a", 0.3716, 0.4158, 0.1168], ["S", "4a", 0.3821, 0.2387, 0.6171], ["S", "4a", 0.387, 0.0758, 0.1442]], "relaxed_in": "r²SCAN", "starting_structure": "a calculated one from the Materials Project"}, "values": {"spontaneous_polarisation_μC_per_cm2": null, "switching_barrier_upper_bound_meV_per_atom": null, "polar_well_depth_upper_bound_meV_per_atom": null, "ideal_switching_field_upper_bound_MV_per_cm": null}, "ground_state": {"method": "r²SCAN", "program": "dft", "energy_above_hull_meV_per_atom": 6, "magnetic_order": "none"}, "notes_on_the_results": {"notes": ["This run failed a check, so its figures are only in these notes, as calculated, and aren't given as values. The route that was found is so long and so high that it says little of the crystal's own polarisation.", "The polarisation came out as 77.2 μC/cm², along [−1 0 −0.98]. The polarisation is the change from the reference, a non-polar structure halfway to the reversed crystal, on the one branch that the Berry phase follows over 11 points of a path from there to the crystal, which are interpolated and not relaxed. It is the charge that this route carries, and one that moves other atoms, or turns whole molecules, can give another size or the opposite sign.", "Relaxed with its symmetry held, the reference has space group P-1, and came out 79.4 meV per atom above the crystal.", "With its own axes and origin, it has a = 6.335 Å, b = 6.413 Å, c = 7.067 Å, alpha = 87.17°, beta = 64.54° and gamma = 60.48°, with Cu at 2i (0.0473, 0.0621, 0.1398), Cu at 2i (0.3968, 0.237, 0.6468), Si at 2i (0.3757, 0.3733, 0.1554), S at 2i (0.0015, 0.4027, 0.2645), S at 2i (0.3651, 0.8979, 0.7313) and S at 2i (0.3709, 0.715, 0.1988).", "From the reference to the crystal, the crystal's sites move along the polarisation by Cu1 +0.95, Cu2 +0.96, Si +0.79, S1 +0.05, S2 −0.15 and S3 +0.10 Å, measured from the mean of the S atoms. The largest shift in any direction is 2.17 Å, of Cu.", "Barrier to reversal: at most 567 meV per atom, at 39% of the way from the crystal to the reference. The points between the two are interpolated and not relaxed, so the hump may be far smaller or absent on a better path, and another route could be easier. Without the hump, the barrier would be the reference's own height.", "Ideal switching field: at most 256 MV/cm, from the path's steepest slope of the energy against the polarisation, with the whole crystal turning over at once. Real crystals switch at far lower fields, by moving the walls between domains, if they don't break down first.", "The path has a gap at every point that was calculated, and the reference's is 1.77 eV.", "The search found only far references, which take a large shear, or a shift of over 1.2 Å for some atom or 0.56 Å as a root mean square. A real crystal may well not switch by so long a route.", "A path with a barrier of over 300 meV per atom doesn't show that a field could reverse the crystal."]}, "run_times": {"this_property": ["The learned potential PET-OMat, screening of polarisation-switching paths (12 atoms, 6 paths): 42 s on 4 vCPUs (AMD EPYC).", "r²SCAN relaxation, 2 runs (12 atoms): 8 s (48 k-points, 3 steps) and 18 s (60 k-points, 15 steps) on 16 vCPUs (AMD EPYC).", "r²SCAN single point (12 atoms, 180 k-points): 9 s on 16 vCPUs (AMD EPYC).", "r²SCAN single point with band energies (12 atoms, 48 k-points, bands at 197 k-points): 14 s on 16 vCPUs (AMD EPYC).", "r²SCAN single point with band energies, 3 runs (12 atoms, 48 k-points): from 10 s (bands at 15 k-points) to 12 s (bands at 36 k-points) on 4 vCPUs (AMD EPYC), summing to 33 s.", "r²SCAN single point with Berry-phase polarisation, 10 runs (12 atoms, 6×6×6 k-mesh): 43 to 72 s each on 16 vCPUs, summing to 9.1 min.", "r²SCAN single point with Berry-phase polarisation (12 atoms, 6×6×6 k-mesh): 66 s on 4 vCPUs (AMD EPYC).", "Together these used 2.8 vCPU-hours."]}}